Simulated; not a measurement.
{"formula": "TlAgPdBr5", "space_group": "C2/c", "property": "relaxed structure and formation energy", "method": {"name": "r²SCAN+rVV10", "program": "our DFT code"}, "notes": ["A learned potential took the relaxation's first steps, and DFT finished it. No distortion of lower symmetry was looked for, except any that an order of spins or orbitals brings, so the crystal may be unstable against one.", "The values with spin–orbit coupling rest on a further run, with no atom moved. All the others leave it out. In our tests on six compounds, our DFT code and VASP differed by 0.01 eV per atom on average in the coupling's effect on the formation energy.", "The hull is built from a list of measured and predicted phases of these elements, in the same method. Most of those were relaxed by a learned potential and then loosely by DFT, which in a few left the potential's cell as it was.", "In our tests the cohesive energies of 22 transition metals missed by 0.4 eV per atom on average, and a compound carries its elements' errors in proportion.", "Without spin–orbit coupling, which lowers free atoms of Tl, Pb, Bi and Po, the cohesive energy is too high.", "A label such as Br1 counts that element's sites, in the structure's order.", "Our list of phases has no other structure of this formula, so none was compared.", "r²SCAN+rVV10 puts Cu's and Ag's filled d levels too high, so such a compound's gap is typically 1 to 2 eV too narrow, and can close."], "caution": "Some of these results are doubtful; see the notes after them.", "structure": {"cell": {"a": 9.291, "b": 10.709, "c": 10.753, "beta": 115.24}, "sites": [["Tl", "4e", 0, 0.0897, 0.25], ["Ag", "4e", 0, 0.5035, 0.25], ["Pd", "4c", 0.25, 0.25, 0], ["Br", "4e", 0, 0.776, 0.25], ["Br", "8f", 0.0552, 0.3306, 0.0846], ["Br", "8f", 0.2079, 0.0338, 0.0619]], "relaxed_in": "r²SCAN+rVV10", "before_relaxation": {"source": "a calculated one from the Alexandria database", "space_group": "C2/c", "cell": {"a": 9.687, "b": 11.24, "c": 10.588, "beta": 114.08}, "sites": [["Tl", "4e", 0, 0.0785, 0.25], ["Ag", "4e", 0, 0.5046, 0.25], ["Pd", "4c", 0.25, 0.25, 0], ["Br", "4e", 0, 0.7648, 0.25], ["Br", "8f", 0.0752, 0.3199, 0.1091], ["Br", "8f", 0.2181, 0.0395, 0.0605]]}}, "values": {"formation_energy_eV_per_atom": -0.495, "energy_above_hull_meV_per_atom": 56, "cohesive_energy_eV_per_atom": 2.67, "band_gap_eV": 0.0, "states_at_fermi_level_per_eV_per_atom": 0.07, "unenhanced_sommerfeld_coefficient_mJ_per_K2_per_mol_of_atoms": 0.16, "density_g_per_cm3": 5.62, "volume_Å3_per_atom": 30.24, "magnetic_order": "none", "formation_energy_with_spin_orbit_eV_per_atom": -0.471, "band_gap_with_spin_orbit_eV": 0.0, "states_at_fermi_level_with_spin_orbit_per_eV_per_atom": 0.07, "dimensions_of_bonding": 3, "is_polar": false, "nearest_neighbours_Å": {"Pd–Br": 2.49, "Ag–Br": 2.62, "Tl–Br": 3.29}, "neighbours": {"Tl": "7 Br at 3.29 to 3.39 Å", "Ag": "5 Br (2 at 2.62, 2 at 2.76 and 1 at 2.92 Å)", "Pd": "6 Br (2 at 2.49, 2 at 2.50 and 2 at 2.72 Å) [PdBr₆ octahedron]", "Br1": "2 Pd at 2.72 Å, 1 Ag at 2.92 Å and 1 Tl at 3.36 Å", "Br2": "1 Pd at 2.50 Å, 1 Ag at 2.76 Å (Pd–Br–Ag 146°) and 1 Tl at 3.29 Å", "Br3": "1 Pd at 2.49 Å, 1 Ag at 2.62 Å (Pd–Br–Ag 95°) and 2 Tl at 3.35 and 3.39 Å"}, "shortest_distances_of_other_pairs_Å": {"Ag–Pd": 3.78}, "lowest_mixture_of_other_formulas": [{"formula": "Tl2PdBr6", "space_group": "Fm-3m", "share_of_atoms": 0.562, "formation_energy_eV_per_atom": -0.652, "structure_is_from": "Alexandria"}, {"formula": "AgBr", "space_group": "Fm-3m", "share_of_atoms": 0.25, "formation_energy_eV_per_atom": -0.436, "structure_is_from": "the Materials Project"}, {"formula": "PdBr2", "space_group": "P2_1/c", "share_of_atoms": 0.188, "formation_energy_eV_per_atom": -0.4, "structure_is_by_analogy": true}], "energy_above_that_mixture_meV_per_atom": 56}, "notes_on_the_results": {"notes": ["The states at the Fermi level are averaged over about 0.1 eV. Its bands overlap so little that this average may be what gives it most of them, so they and the Sommerfeld coefficient are only rough.", "Through its 7 Br, Tl shares edges with 2 Tl, 1 Ag and 4 Pd, and corners with 5 Ag. Through its 5 Br, Ag shares edges with 1 Tl and 2 Pd, and corners with 5 Tl and 2 Pd. Through its 6 Br, Pd shares edges with 4 Tl and 2 Ag, and corners with 2 Ag and 2 Pd (Pd–Br–Pd 168°).", "The formation energy is relative to hcp Tl, fcc Ag, fcc Pd (ferromagnetic in r²SCAN+rVV10, unlike the real metal; the moments lower that metal by about 10 meV per Pd atom) and solid Br₂.", "No lower state came from starting with parallel or opposed spins.", "It has no gap, as the valence and conduction bands overlap, by at least 0.19 eV.", "With spin–orbit coupling it has no gap, as the valence and conduction bands overlap by at least 0.19 eV. Without it there is none, as they overlap by at least 0.19 eV. The two overlaps come from different k-points, so a change in them needn't all be the coupling's."], "on_the_method": {"known_error": "On compounds with a large volume per atom in our tests, it missed measured formation enthalpies by 0.06 eV per atom and volumes by 1.7% on average. Its competing phases and elements may have used any of our builds. Put on one zero, their energies agreed within 0.13 meV per atom in nine of ten, but about one magnetic run in fifty ended in another state."}}, "run_times": {"relaxation_and_ground_state": ["The learned potential PET-MAD, first guess at the structure, which DFT may not use (16 atoms): 12 s on 4 vCPUs (AMD EPYC).", "Our DFT code, r²SCAN+rVV10 single point, 11 runs: from 4 s (16 atoms, 48 k-points, light settings) to 28 s (16 atoms, 45 k-points, spin-polarised, light settings) on 16 vCPUs, summing to 3.2 min.", "Our DFT code, r²SCAN+rVV10 single point (16 atoms, 45 k-points, light settings): 17 s on 4 vCPUs (Intel Xeon).", "Our DFT code, r²SCAN+rVV10 relaxation, 2 runs (16 atoms): 29 s (100 k-points, 7 steps) and 42 s (192 k-points, 2 steps) on 16 vCPUs (Intel Xeon).", "Our DFT code, r²SCAN+rVV10 single point with band energies, 2 runs (16 atoms, 96 k-points): 9 s (bands at 11 k-points) and 64 s (bands at 146 k-points) on 16 vCPUs.", "Our DFT code, r²SCAN+rVV10 single point with density of states (16 atoms, 45 k-points, 360-point k-mesh for the density of states): 31 s on 16 vCPUs (Intel Xeon).", "Our DFT code, r²SCAN+rVV10+SOC single point with density of states (16 atoms, 45 k-points, 360-point k-mesh for the density of states): 7.1 min on 16 vCPUs (Intel Xeon).", "Our DFT code, r²SCAN+rVV10+SOC single point with band energies (16 atoms, 45 k-points, bands at 10 k-points): 31 s on 16 vCPUs (Intel Xeon).", "Together these used 3.7 vCPU-hours."]}}